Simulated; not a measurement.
{"formula": "WMo3Te2Se6", "space_group": "P3m1", "property": "band gap", "method": {"name": "HSE06, without phonons or spin–orbit coupling, but for the values that name the coupling", "program": "dft"}, "notes": ["The change that spin–orbit coupling makes to the gap is from HSE06 made self-consistent with it."], "values": {"band_gap_eV": 0.89, "gap_type": "indirect", "valence_top_at": "M", "conduction_bottom_at": "K", "least_direct_gap_eV": 1.04, "least_direct_gap_at": "K", "band_gap_with_spin_orbit_eV": 0.86, "gap_type_with_spin_orbit": "direct, or nearly so", "least_direct_gap_with_spin_orbit_eV": 0.86}, "structure": {"cell": {"a": 3.358, "c": 26.798}, "sites": [["W", "1a", 0, 0, 0], ["Mo", "1a", 0, 0, 0.4854], ["Mo", "1b", "1/3", "2/3", 0.243], ["Mo", "1b", "1/3", "2/3", 0.7423], ["Te", "1a", 0, 0, 0.6726], ["Te", "1a", 0, 0, 0.8119], ["Se", "1a", 0, 0, 0.1818], ["Se", "1a", 0, 0, 0.3042], ["Se", "1b", "1/3", "2/3", 0.0614], ["Se", "1b", "1/3", "2/3", 0.4243], ["Se", "1b", "1/3", "2/3", 0.5467], ["Se", "1b", "1/3", "2/3", 0.9386]], "relaxed_in": "r²SCAN+rVV10", "starting_structure": "a calculated one from the Alexandria database"}, "ground_state": {"method": "r²SCAN+rVV10", "program": "dft", "energy_above_hull_meV_per_atom": 25, "band_gap_eV": 0.63, "band_gap_with_spin_orbit_eV": 0.62, "magnetic_order": "none"}, "notes_on_the_results": {"on_the_method": {"known_error": "In our tests on 27 semiconductors to which it gave under 1 eV, HSE06 missed the measured gap by 0.2 eV on average."}}, "run_times": {"this_property": ["HSE06 single point with band energies, 2 runs (12 atoms): 38 s (25 k-points, bands at 2 k-points) and 59 s (64 k-points, bands at 5 k-points) on 16 vCPUs (AMD EPYC).", "HSE06 single point (12 atoms, 64 k-points): 66 s on 16 vCPUs (AMD EPYC).", "HSE06+SOC single point with band energies (12 atoms, 25 k-points, bands at 2 k-points): 2.9 min on 32 vCPUs (AMD EPYC).", "Together these used 2.3 vCPU-hours."]}}